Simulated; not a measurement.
{"formula": "C4H8N2O4", "space_group": "Pbca", "property": "effective masses", "method": {"name": "r²SCAN+rVV10 without spin–orbit coupling or phonons, as the bare bands' conductivity masses, averaged over each edge's carriers at 300 K", "program": "The DFT code and BoltzTraP2 26.3.1"}, "notes": ["A carrier's mass is the harmonic mean over directions.", "The distance to the next band is the least at one k-point, among the states within 0.1 eV of the edge.", "The remaining notes are on the crystal's structure and ground state.", "In a crystal of molecules, the gap in r²SCAN+rVV10 was typically 35 to 45% narrower than by G₀W₀ in our tests."], "structure": {"cell": {"a": 6.352, "b": 7.157, "c": 12.658}, "sites": [["C", "8c", 0.0457, 0.0187, 0.0548], ["C", "8c", 0.1247, 0.6684, 0.2941], ["H", "8c", 0.0275, 0.6063, 0.6041], ["H", "8c", 0.1288, 0.7271, 0.9432], ["H", "8c", 0.1708, 0.5569, 0.1126], ["H", "8c", 0.2198, 0.7111, 0.7701], ["O", "8c", 0.0688, 0.5465, 0.23], ["O", "8c", 0.2411, 0.5638, 0.0423], ["N", "8c", 0.0741, 0.6672, 0.396]], "relaxed_in": "r²SCAN+rVV10", "starting_structure": "a measured one from the Crystallography Open Database"}, "values": {"electron_mass_mₑ": 3.1, "electron_masses_by_direction_mₑ": {"along b": 1.8, "along a": 3.3, "along c": 10}, "electron_density_of_states_mass_mₑ": 3.1, "effective_density_of_conduction_states_at_300_K_per_cm3": 1.4e+20, "conduction_bottom_at": "Γ", "distance_to_the_next_conduction_band_eV": 0.0, "hole_mass_mₑ": 3.3, "hole_masses_by_direction_mₑ": {"along b": 1.7, "along c": 5.5, "along a": 6.7}, "hole_density_of_states_mass_mₑ": 3.6, "effective_density_of_valence_states_at_300_K_per_cm3": 1.7e+20, "valence_top_at": "Γ", "distance_to_the_next_valence_band_eV": 0.0}, "ground_state": {"method": "r²SCAN+rVV10", "program": "dft", "energy_above_hull_meV_per_atom": 172, "magnetic_order": "none"}, "notes_on_the_results": {"on_the_method": {"known_error": "We have no test on crystals of molecules or on bands as narrow as its electrons' and holes', whose masses depend strongly on the functional, and whose real carriers often hop as small polarons."}}, "run_times": {"this_property": ["r²SCAN+rVV10 single point with band energies, 5 runs (72 atoms, 18 k-points): from 11 s (bands at 27 k-points) to 74 s (bands at 320 k-points) on 16 vCPUs, summing to 2.8 min.", "BoltzTraP2, band interpolation and Boltzmann transport (72 atoms, 20 bands, 258 irreducible k-points): 5 s on 4 vCPUs (Intel Xeon).", "Together these used 45 vCPU-minutes."]}}